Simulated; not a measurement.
{"formula": "MgO", "space_group": "P6_3mc", "property": "orbital make-up of the electronic states", "method": {"name": "r²SCAN, with Löwdin's projections of the states", "program": "our DFT code", "known_error": "In our tests on 61 crystals, our DFT code and VASP agreed within 0.05 eV on a centre and 1 point on a share nine times in ten, but another choice of orbitals often changes a share by 10 to 60% of itself, and typically moves a centre by 0.1 eV, or by 0.3 for an early metal's d and 0.7 for a metal's p."}, "notes": ["Our DFT code projects the states on free atoms' orbitals, made orthogonal by Löwdin's method, and our own script averages over energy, so counts and shares are approximate.", "A shell's centre is the mean energy of the middle 80% of its filled states, over all its element's atoms, and its marks are the means around their 10% and 90% points. Its count includes its share of the bonds, so a formally empty shell has one too.", "What a shell has below the lowest energy that is counted, as in the 2s bands of N, O and F, is left out, so its count can be short.", "Energies are from the valence-band top, and states are counted down to −12 eV. A shell may have gaps between its marks, so its centre is a mean and needn't be a level. Weight in a distant band can pull a mark far out, and the centre too.", "The shares of the highest filled and the lowest empty state are means over any states that are degenerate with them. Those within 0.3 eV can differ, since a flatter band nearby can outweigh that state.", "The remaining notes are on the crystal's structure and ground state.", "The gap in r²SCAN is typically 20 to 30% too narrow, by our tests."], "caution": "Some of these results are doubtful; see the notes after them.", "structure": {"cell": {"a": 3.247, "c": 10.397}, "sites": [["Mg", "2a", 0, 0, 0], ["Mg", "2b", "1/3", "2/3", 0.2486], ["O", "2a", 0, 0, 0.3087], ["O", "2b", "1/3", "2/3", 0.0591]], "relaxed_in": "r²SCAN", "starting_structure": "a calculated one from the Alexandria database"}, "values": {"filled_shells": {"O 2p": {"electrons_per_atom": 5.5, "centre_eV": -1.11, "lower_mark_eV": -2.5, "upper_mark_eV": -0.3}}, "shares_within_0.3_eV_of_the_valence_band_top_percent": {"O 2p": 98, "the rest": 2}, "shares_within_0.3_eV_of_the_conduction_band_bottom_percent": {"O 2p": 3, "the rest": 97}, "shares_of_the_highest_filled_state_percent": {"O 2p": 98, "the rest": 2}, "shares_of_the_lowest_empty_state_percent": {"the rest": 100}}, "ground_state": {"method": "r²SCAN", "program": "our DFT code", "energy_above_hull_meV_per_atom": 135, "magnetic_order": "none"}, "notes_on_the_results": {"notes": ["The rest of the states lies in shells that aren't named, such as most elements' outer s, or in no orbital, as between the atoms. At the conduction-band bottom it is so large that the named shells are a poor description. Most metals' empty p shells aren't projected on, so their neighbours' counts and shares take in part of that weight.", "The remaining notes are on the crystal's structure and ground state.", "The crystal lies 135 meV per atom above another structure of this formula, a measured one (COD 9006768) in space group Fm-3m."]}, "run_times": {"this_property": ["Our DFT code, r²SCAN single point with density of states (8 atoms, 243 k-points, 2,400-point k-mesh for the density of states): 28 s on 4 vCPUs (Intel Xeon)."]}}